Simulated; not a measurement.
{"formula": "Sr3AgSn2", "space_group": "Pnma", "property": "electric field gradients and quadrupole couplings", "method": {"name": "r²SCAN", "program": "dft", "known_error": "In our tests on 74 crystals, 83 quadrupole couplings of various elements lay typically 10% from the measured ones, and within 25% four times in five, though small ones can be far off."}, "notes": ["The gradients are for atoms at rest. Vzz is the tensor's principal value of largest size. A coupling is the size of eQVzz/h, for the isotope's tabulated quadrupole moment Q (Stone, IAEA, INDC(NDS)-0833, 2021). A site's number counts its element's sites in the structure's order.", "Spin–orbit coupling is left out, which can move the gradients at and beside Sn. In our tests it moved some heavy elements' by next to nothing, and Bi's in Bi₂Se₃ by over half."], "caution": "Some of these results are doubtful; see the notes after them.", "values": {"sites": {"Sr1": {"Vzz_1e21_V_per_m2": 2.39, "asymmetry": 0.66, "Vzz_axis": "towards a neighbouring Sn", "isotope": "87Sr", "quadrupole_coupling_size_MHz": 17.6, "highest_NQR_line_MHz": 2.84}, "Sr2": {"Vzz_1e21_V_per_m2": -5.67, "asymmetry": 0.01, "Vzz_axis": "towards a neighbouring Sn", "isotope": "87Sr", "quadrupole_coupling_size_MHz": 41.8, "highest_NQR_line_MHz": 6.97}, "Sr3": {"Vzz_1e21_V_per_m2": 5.19, "asymmetry": 0.15, "Vzz_axis": "towards a neighbouring Sn", "isotope": "87Sr", "quadrupole_coupling_size_MHz": 38.2, "highest_NQR_line_MHz": 6.36}, "Ag": {"Vzz_1e21_V_per_m2": 16.4, "asymmetry": 0.12}, "Sn1": {"Vzz_1e21_V_per_m2": -9.27, "asymmetry": 0.74}, "Sn2": {"Vzz_1e21_V_per_m2": 9.51, "asymmetry": 0.55}}}, "structure": {"cell": {"a": 13.33, "b": 4.704, "c": 13.171}, "sites": [["Sr", "4c", 0.0511, 0.25, 0.1239], ["Sr", "4c", 0.2148, 0.25, 0.8009], ["Sr", "4c", 0.3816, 0.25, 0.055], ["Ag", "4c", 0.1275, 0.25, 0.3728], ["Sn", "4c", 0.3047, 0.25, 0.494], ["Sn", "4c", 0.4789, 0.25, 0.812]], "relaxed_in": "r²SCAN", "starting_structure": "a calculated one from the Alexandria database"}, "ground_state": {"method": "r²SCAN", "program": "dft", "energy_above_hull_meV_per_atom": 37, "magnetic_order": "none"}, "notes_on_the_results": {"notes": ["At Ag, Sn1 and Sn2, a coarser mesh of k-points may change the gradient by up to a quarter, or by 0.04 × 10²¹ V/m² where it is small."]}, "run_times": {"this_property": ["r²SCAN single point with electric field gradients, 2 runs (24 atoms): 29 s (224 k-points) and 43 s (108 k-points) on 16 vCPUs."]}}